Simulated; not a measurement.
{"formula": "GaAl2N3", "space_group": "Cm", "property": "point defect", "of": {"defect": "C on N's site", "site": ["N", "2a", 0.8451, 0, 0.8202]}, "method": {"name": "HSE06 supercell at one k-point, with the atoms held where r²SCAN left them after a search in PBEsol, and corrected for its size", "program": "VASP 6.6.1, with our DFT code for the band gap and the permittivities, and pydefect 0.10.1 for the correction", "known_error": "Only two deep acceptors' levels were checked, which were 0.06 and 0.13 eV deeper than measured."}, "notes": ["VASP then ran HSE06 on six of the defect's structures and on the perfect cell, with the atoms held. Those are the states that were stable in r²SCAN or might become so, and the hybrid hasn't tested any other charge. The valence-band top is the perfect cell's highest level, moved by r²SCAN's step from its k-point to the true top, and the gap of 4.7 eV is HSE06's by our DFT code.", "Each charge's spin was chosen in PBEsol, at a k-point that splits degenerate levels, so a higher one may be the true one. Only the nearest neighbours are listed, so longer bonds may be left out.", "The remaining notes are on the crystal's structure and ground state.", "The gap in r²SCAN is typically 20 to 30% too narrow, by our tests."], "caution": "Some of these results are doubtful; see the notes after them.", "values": {"host_band_gap_eV": 4.68, "stable_charges": [3, 1, 0, -1], "transition_levels": [{"charges": "+3/+1", "above_valence_band_eV": 0.09, "below_conduction_band_eV": 4.59}, {"charges": "+1/0", "above_valence_band_eV": 0.6, "below_conduction_band_eV": 4.08}, {"charges": "0/-1", "above_valence_band_eV": 1.44, "below_conduction_band_eV": 3.25}]}, "structure": {"cell": {"a": 11.475, "b": 3.131, "c": 7.414, "beta": 104.81}, "sites": [["Ga", "2a", 0, 0, 0], ["Ga", "2a", 0.3325, 0, 0.6641], ["Al", "2a", 0.0556, 0, 0.6086], ["Al", "2a", 0.3866, 0, 0.2773], ["Al", "2a", 0.6655, 0, 0.3325], ["Al", "2a", 0.7208, 0, 0.945], ["N", "2a", 0.1281, 0, 0.8691], ["N", "2a", 0.1785, 0, 0.4785], ["N", "2a", 0.4621, 0, 0.5367], ["N", "2a", 0.5144, 0, 0.1574], ["N", "2a", 0.7913, 0, 0.2067], ["N", "2a", 0.8451, 0, 0.8202]], "relaxed_in": "r²SCAN", "starting_structure": "a calculated one from the Materials Project"}, "ground_state": {"method": "r²SCAN", "program": "our DFT code", "energy_above_hull_meV_per_atom": 6, "magnetic_order": "none"}, "notes_on_the_results": {"notes": ["Charges from +3 to −1 were calculated, in a supercell of 96 atoms whose images lie 9.7 Å apart. There, at one mean-value k-point, away from Γ, VASP relaxed 17 defect structures with PBEsol, and then, with r²SCAN, the best at each charge that the defect held. A relaxation stops, often at its first step in the second functional, once it is predicted to gain under 4 meV more in the first or 8 meV in the second, and that gain is counted. One that runs out of steps may have up to 50 meV left. The size correction (after Kumagai and Oba) uses a static permittivity of 8.3 to 9.5 by axis. Of three sites it is on the one that is lowest at a charge of −1, by 0.42 and 0.50 eV in PBEsol. Its other charges were started only there, and on another site its levels may differ. Of the six sites that N has, only three were calculated.", "As the Fermi level rises through the gap, the defect's charge goes from +3 to +1, then 0, then −1. (+3/+1) lies 0.09 eV above the valence-band top and 4.59 eV below the conduction-band bottom. It takes more than one electron at once (negative U), and there the charge +2 lies 0.37 eV higher. (+1/0) lies 0.60 eV above the valence-band top and 4.08 eV below the conduction-band bottom. (0/−1) lies 1.44 eV above the valence-band top and 3.25 eV below the conduction-band bottom.", "Counting from the valence-band top, the study from r²SCAN's energies, in the same gap, has (+2/+1) at 0.13 eV; (+1/0) at 0.84 eV; (0/−1) at 1.63 eV.", "At a charge of −1, it has 3 Ga at 1.91 Å and 1 Al at 1.91 Å, where N had 1 Al at 1.89 Å and 3 Ga at 1.93 Å. At a charge of 0, with one unpaired electron and 38% of the atoms' spin on one C, it has 3 Ga at 1.93 to 1.99 Å and 1 Al at 1.94 Å, where N had 1 Al at 1.89 Å and 3 Ga at 1.93 Å. At a charge of +1, with two unpaired electrons and 42% of the atoms' spin on one C, it has 3 Ga at 1.97 to 2.00 Å and 1 Al at 2.06 Å, where N had 1 Al at 1.89 Å and 3 Ga at 1.93 Å. At a charge of +3, it has 1 N at 1.41 Å, 1 Al at 1.96 Å and 1 Ga at 1.97 Å, where N had 1 Al at 1.89 Å and 3 Ga at 1.93 Å (of which 2 Ga are now 2.73 to 2.83 Å away), and lies 1.0 Å off the site.", "At a charge of +2, HSE06 leaves a force of 0.9 eV/Å, net of any in the perfect cell, on an atom of a localised state that misses being stable by 0.37 eV, so that state might gain up to some tenths of an eV by relaxing.", "That near the valence-band top, and at so high a charge, (+3/+1) may not lie in the gap at all, given the error of the correction for the cell's size.", "HSE06 often makes so wide a gap too narrow, by a few tenths of an eV or, in the widest, by over 2 eV, so levels may lie further from one edge or both than is given, and one just inside the true gap may be missed."]}, "run_times": {"this_property": ["Our DFT code, r²SCAN single point (12 atoms, 81 k-points): 15 s on 4 vCPUs (AMD EPYC 7R13).", "Our DFT code, HSE06 single point (12 atoms, 48 k-points): 28 s on 16 vCPUs (AMD EPYC).", "Our DFT code, r²SCAN single point with band energies (12 atoms, 162 k-points, bands at 4 k-points): 13 s on 4 vCPUs (AMD EPYC).", "Our DFT code, r²SCAN DFPT Γ-point phonons, permittivity and Born charges with their ground state (12 atoms, 81 k-points, further k-points of its own for the field's response): 54 s on 4 vCPUs (Intel Xeon 6975P-C).", "pydefect, finite-size charge corrections, 28 runs: 2 to 6 s each on 4 vCPUs (AMD EPYC), summing to 82 s.", "Its runs, timed or not, include those on the perfect crystal, and the semilocal search for the defect's structures."]}}